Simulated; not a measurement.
{"formula": "Ag2AlAsSe4", "space_group": "I-4", "property": "large polarons", "method": {"name": "r²SCAN+rVV10, by Fröhlich's model and Feynman's solution of it, from the band masses, the Born charges and the vibrations at Γ, with the response to a field in r²SCAN", "program": "dft", "known_error": "In our tests on six simple semiconductors and halides, the electrons' coupling lay within 20% of the value that follows from measurements in five (listed by Devreese, arXiv:cond-mat/0004497) and was half of it in CuCl (whose measured phonon we took from memory), and holes, edges of d or f bands and compounds of Pb, Bi or Po weren't tested."}, "notes": ["The remaining notes are on the crystal's structure and ground state.", "r²SCAN+rVV10 puts Cu's and Ag's filled d levels too high, so such a compound's gap is typically 0.6 to 1.1 eV too narrow, and can close."], "caution": "Some of these results are doubtful; see the notes after them.", "structure": {"cell": {"a": 6.054, "c": 11.308}, "sites": [["Ag", "2a", 0, 0, 0], ["Ag", "2c", 0, 0.5, 0.25], ["Al", "2b", 0, 0, 0.5], ["As", "2d", 0, 0.5, 0.75], ["Se", "8g", 0.2304, 0.2342, 0.618]], "relaxed_in": "r²SCAN+rVV10", "starting_structure": "a calculated one from the Alexandria database"}, "values": {"electron_frohlich_coupling": null, "electron_polaron_binding_meV": null, "electron_polaron_mass_m_e": null, "hole_frohlich_coupling": null, "hole_polaron_binding_meV": null, "hole_polaron_mass_m_e": null, "mean_longitudinal_polar_phonon_meV": null}, "ground_state": {"method": "r²SCAN+rVV10", "program": "dft", "energy_above_hull_meV_per_atom": 127, "magnetic_order": "none"}, "notes_on_the_results": {"notes": ["A vibration at Γ is too near zero to tell whether the crystal would distort. It lies at 14i cm⁻¹, and its kinetic energy is 57% Ag and 39% Se. The model can't be solved with that vibration. ε∞, which doesn't depend on the vibrations, is 8.98."]}, "run_times": {"this_property": ["r²SCAN+rVV10 finite-difference Γ-point phonons with their ground state, 2 runs (8 atoms): 3.5 min (5×5×5 k-mesh) and 6.6 min (432 k-points) on 16 vCPUs (Intel Xeon).", "r²SCAN DFPT permittivity and Born charges with their ground state (8 atoms, 5×5×5 k-mesh, further k-points of its own for the field's response): 25 s on 16 vCPUs (AMD EPYC).", "r²SCAN+rVV10 single point with band energies, 2 runs (8 atoms, 4×4×4 k-mesh): 16 s (bands at 99 k-points) and 27 s (bands at 197 k-points) on 16 vCPUs (Intel Xeon).", "r²SCAN+rVV10 single point with band energies, 6 runs (8 atoms, 4×4×4 k-mesh): from 10 s (bands at 1 k-point) to 24 s (bands at 15 k-points) on 4 vCPUs (Intel Xeon), summing to 1.7 min.", "Together these used 3.1 vCPU-hours."]}}